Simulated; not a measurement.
{"formula": "Cu2CdSnS4", "space_group": "I-42m", "property": "surface energy and band edges", "of": {"face": "(1 0 2)", "termination": "2 S, with Cu2CdSn at 0.12 Å beneath it as cut"}, "method": {"name": "r²SCAN on a slab, with HSE06 for the band edges that are marked so", "program": "dft", "known_error": "In our tests on ten faces, ionisation energies were on average 0.4 eV off in HSE06 and 0.8 in r²SCAN, and up to 1.1 and 1.7 too low (MgO), and seven faces' affinities 0.3 and 0.4 eV off on average, and up to 0.9 and 1.2; the surface energy is untested."}, "notes": ["The band edges given are the crystal's own.", "The surface stress is rough: in our test on one face of a metal, it went from 0.8 to 1.9 N/m with the mesh and the thickness.", "The cut breaks 4.6 Cu–S (2.31 Å), 2.3 Cd–S (2.54 Å) and 2.3 Sn–S (2.44 Å) bonds per nm², for the two new faces together.", "The slab is bare and stoichiometric. A learned potential (PET-OMat) chose its cut and starting positions, from which r²SCAN relaxed it, with its middle held. A reconstruction may have been missed.", "The remaining notes are on the crystal's structure and ground state.", "The ground state's two gaps alone don't show whether spin–orbit coupling has inverted the bands.", "r²SCAN puts Cu's and Ag's filled d levels too high, so such a compound's gap is typically 0.6 to 1.1 eV too narrow, and can close."], "caution": "Some of these results are doubtful; see the notes after them.", "structure": {"cell": {"a": 5.583, "c": 10.879}, "sites": [["Cu", "4d", 0, 0.5, 0.25], ["Cd", "2a", 0, 0, 0], ["Sn", "2b", 0, 0, 0.5], ["S", "8i", 0.2415, 0.2415, 0.3603]], "relaxed_in": "r²SCAN", "starting_structure": "a calculated one from the Materials Project", "slab": {"atoms": 72, "thickness_A": 17.5, "surface_cell": {"a": 5.58, "b": 15.59, "gamma": 90.0}}}, "values": {"surface_energy_J_per_m2": 0.54, "ionisation_energy_eV": 5.39, "electron_affinity_eV": 5.11, "ionisation_energy_hse06_eV": 5.77, "electron_affinity_hse06_eV": 4.7, "work_function_eV": 5.38, "gap_at_face_eV": 0.0, "tensile_surface_stress_averaged_over_directions_N_per_m": 0.3, "outer_atoms_move_out_from_slab_middle_A": {"S": {"least": -0.07, "greatest": 0.12}}}, "ground_state": {"method": "r²SCAN", "program": "dft", "energy_above_hull_meV_per_atom": 6, "magnetic_order": "none"}, "notes_on_the_results": {"notes": ["The face has states of its own at the Fermi level. Moments or a larger reconstruction could open a gap and lower the energy.", "HSE06 was run on a mesh that is coarse for a slab with no gap, so its band edges are less sure.", "The values leave out spin–orbit coupling, which takes the crystal's gap from 0.29 to 0.26 eV, and can move both band edges. If it inverts the bands, the real face may have states that cross the gap."]}, "run_times": {"this_property": ["The learned potential PET-OMat, first guess at the structure, which DFT may not use (8 atoms): 9 s on 4 vCPUs (AMD EPYC).", "The learned potential PET-OMat, screening and relaxations of candidate slabs, 4 runs (at most 128 atoms): from 30 s (1 face) to 4.9 min (13 faces) on 16 vCPUs, summing to 7.1 min.", "r²SCAN relaxation in a fixed cell, 8 runs (cell with vacuum): from 44 s (32 atoms, 16 k-points, 2 steps) to 28 min (72 atoms, 21 k-points, 5 steps) on 16 vCPUs, summing to 57 min.", "r²SCAN single point, 12 runs: from 29 s (24 atoms, 36 k-points, cell with vacuum) to 19 min (72 atoms, 40 k-points, cell with vacuum) on 16 vCPUs (AMD EPYC), summing to 48 min.", "r²SCAN single point, 7 runs: from 11 s (8 atoms, 252 k-points) to 62 s (8 atoms, 1,377 k-points) on 4 vCPUs (AMD EPYC), summing to 3.4 min.", "r²SCAN single point with band energies (32 atoms, 36 k-points, bands at 28 k-points, cell with vacuum): 78 s on 16 vCPUs (AMD EPYC).", "r²SCAN single point with band energies, 2 runs (8 atoms, bands at 1 k-point): 5 s (5×5×5 k-mesh) and 6 s (147 k-points) on 4 vCPUs (AMD EPYC).", "HSE06 single point with band energies (8 atoms, 5×5×5 k-mesh, bands at 1 k-point): 59 s on 16 vCPUs (AMD EPYC).", "HSE06 single point, 2 runs (24 atoms, 9 k-points, cell with vacuum): 2.1 to 3.8 min each on 16 vCPUs (AMD EPYC).", "HSE06 single point (48 atoms, 8 k-points, cell with vacuum): 65 min on 32 vCPUs (AMD EPYC).", "Together these used 67 vCPU-hours.", "These runs were for 4 cuts of its faces together."]}}